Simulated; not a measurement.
{"material": "ZrO2 with Gd on 12.5% of the cation sites, Ti on 6.25% of the cation sites and compensating vacancies on 3.12% of the O sites, stress-free", "series": ["Fluorite oxides with 4 Gd on cation sites, 2 Ti on cation sites and 2 anion vacancies, in a cell of 32 formula units, stress-free: the host changes", "ZrO2 with 4 X on cation sites, 2 Ti on cation sites and 2 anion vacancies, in a cell of 32 formula units, stress-free: the element X changes", "ZrO2 with 4 Gd on cation sites, 2 X on cation sites and 2 anion vacancies, in a cell of 32 formula units, stress-free: the element X changes", "ZrO2 with 2n Gd on cation sites, n Ti on cation sites and n anion vacancies, in a cell of 32 formula units, stress-free: the number n changes"], "method": "Plane-wave PAW DFT in our DFT code, with static nuclei, in a neutral periodic cell of 32 formula units, Zr26Gd4Ti2O62. Structures were searched with the learned potential PET-MAD, which also proposed the steps, and relaxed on r²SCAN+rVV10's forces at the k-point (¼, ¼, ¼). Values in r²SCAN, PBEsol and LDA are each relaxed again in that functional, on its own lattice, and HSE06's are single points on the r²SCAN+rVV10 structures. Energies, gaps and charges are taken on four k-points that include Γ, after a search for lower electronic states, which also tries spin in the main method, and in the others if the gap is narrow. A gap is between the last filled and the first empty level there, a defect's included. The smooth cutoff is centred at 570 eV, or 510 eV in HSE06. The cell's edges are free and its angles held, but for the monoclinic phase's own. The polar phase's long axis is a, its polar and spacer layers alternate along b, and its polar axis is c. Space groups are those of the pure oxides. Each phase was tested for a plateau by relaxing its atoms further, towards 0.001 eV/Å, and then its cell if they moved, and any fall of over 0.5 meV per formula unit was kept. The cations are in one fixed quasi-random arrangement. The 4f shell of Gd is held in the core. Coordinations are Hoppe's effective ones, with their weighted bond lengths. PET-MAD tried each compensating vacancy or guest anion on each site in turn, separately in each stress-free phase. With several such vacancies that reaches only a few of their arrangements, so a phase's lowest one may lie several to tens of meV per formula unit under the one that is given. The search for the tetragonal phase leans against forms in which Hf and Zr lose their eighth bond, and of two searches for a sevenfold phase, one that keeps it whole is preferred to one that half collapses. Two cells' levels are lined up by the mean electrostatic potential at their O atoms. There is no vibrational, surface or interface energy.", "known_errors": ["The checks against measurements give mean differences, for r²SCAN+rVV10 unless another method is named. Our marks were set beforehand. A value's is in brackets, and changes between compositions or stresses have to be within 50% of their size, with 80% going the right way.", "The polar phase's lattice constants, against measured ones of HfO2 with Ce, Y or Zr and of ZrO2: 0.6% off on 16 values (mark 1%). This met our marks.", "The HSE06 gap, against a film of Hf0.5Zr0.5O2: 6% too high on 1 value (mark 10%). This met our marks.", "The tetragonal phase's energy over the monoclinic's at 0 K, against the heats of that change in hot HfO2 and ZrO2: 28% too high on 2 values (mark 30%); the change is 98% off. This missed our marks.", "Whether the dopants with which one lab found a high remanent polarisation (Y, La, Sr, Ba, Nd, Sm and Er) favour polar over monoclinic HfO2, at 6.25%, more than those with a low one (Al, Ga, In, Mg, Co and Ni): 42 of 42 pairs go the right way. This met our marks. The order within either group wasn't tested.", "Which way HfO2's phases move with more Y, Sr, Ba, Mg or Ce, against experiment: 5 of 6 go the right way. This met our marks. The wrong one is Mg's.", "Other dopants weren't checked, nor the effects of vacancies or strain.", "VASP's r²SCAN+rVV10 differs by 6% on 23 energies (of 36 meV per formula unit on average).", "In undoped crystals, on 33 energies (of 47 meV per formula unit on average), the differences from the RPA are 6% for r²SCAN+rVV10, 33% for r²SCAN, 13% for PBEsol, 35% for LDA and 50% for HSE06.", "A doped cell's stress-free phases are searched twice, the second time harder. So a lower form may remain.", "Another quasi-random arrangement of the dopants changed 84 energies between phases by 24% on average, and 28 meV per formula unit at most."], "doubts": ["Some of these results are doubtful; see the notes after them."], "energy_over_the_polar_phase_meV_per_formula_unit": {"monoclinic (P2₁/c)": {"r²SCAN+rVV10": -4.3, "r²SCAN": -20.2, "PBEsol": -21.4, "LDA": -4.6, "HSE06": -30.4, "methods_agree_on_the_sign": "yes"}, "antipolar orthorhombic (Pbca)": {"r²SCAN+rVV10": 1.6, "r²SCAN": 1.6, "PBEsol": 3.2, "LDA": 7.0, "HSE06": 2.6, "methods_agree_on_the_sign": "too close to tell"}, "tetragonal (P4₂/nmc)": {"r²SCAN+rVV10": -32.2, "r²SCAN": -26.7, "PBEsol": -31.0, "LDA": -45.9, "HSE06": -28.0, "methods_agree_on_the_sign": "yes"}}, "lowest_of_these": {"r²SCAN+rVV10": "tetragonal", "r²SCAN": "tetragonal", "PBEsol": "tetragonal", "LDA": "tetragonal", "HSE06": "monoclinic"}, "r²SCAN+rVV10_over_the_polar_phase_in_two_other_quasi_random_arrangements_searched_once_meV_per_formula_unit": ["no polar phase was found", "no polar phase was found"], "changes": {"from": "ZrO2, stress-free", "the monoclinic (P2₁/c) phase's energy over the polar phase's, in meV per formula unit": {"r²SCAN+rVV10": 29.9, "r²SCAN": 30.2, "PBEsol": 31.3, "LDA": 34.9, "HSE06": 32.3, "methods_agree_on_the_sign": "yes"}, "the antipolar orthorhombic (Pbca) phase's energy over the polar phase's, in meV per formula unit": {"r²SCAN+rVV10": 15.4, "r²SCAN": 11.6, "PBEsol": 14.4, "LDA": 20.2, "HSE06": 10.0, "methods_agree_on_the_sign": "yes"}, "the tetragonal (P4₂/nmc) phase's energy over the polar phase's, in meV per formula unit": {"r²SCAN+rVV10": -59.0, "r²SCAN": -57.1, "PBEsol": -57.0, "LDA": -56.0, "HSE06": -59.7, "methods_agree_on_the_sign": "yes"}, "the polar phase's gap, in eV": {"r²SCAN+rVV10": -1.0, "r²SCAN": -1.01, "PBEsol": -0.85, "LDA": -0.87, "HSE06": -0.94, "methods_agree_on_the_sign": "yes"}, "the polar phase's last filled and first empty levels, in eV": {"HSE06": [0.06, -0.88]}}, "phases": {"polar orthorhombic (Pca2₁)": {"search": "PET-MAD relaxed 267 starts, of which 204 kept this phase, and r²SCAN+rVV10 refined 18.", "r²SCAN+rVV10": {"a_b_c_A": [5.239, 5.117, 5.12], "volume_per_cation_site_A3": 34.32, "by_element": {"Gd": {"coordination": 7.0, "bond_A": 2.323, "bader_charge_e": 2.21}, "Zr": {"coordination": 6.6, "bond_A": 2.143, "bader_charge_e": 2.68}, "Ti": {"coordination": 5.3, "bond_A": 1.955, "bader_charge_e": 2.33}, "O": {"coordination": 3.3, "bond_A": 2.139, "bader_charge_e": -1.34}}, "mean_anion_shifts_from_fluorite_A": {"tetragonal_along_a": 0.268, "polar_along_c": 0.211, "antipolar_along_c": 0.194}, "rms_shift_from_the_pure_phase_A": 0.28}, "r²SCAN": {"a_b_c_A": [5.256, 5.128, 5.134]}, "PBEsol": {"a_b_c_A": [5.226, 5.105, 5.108]}, "LDA": {"a_b_c_A": [5.178, 5.069, 5.068]}, "gap_eV": {"r²SCAN+rVV10": 3.4, "r²SCAN": 3.39, "PBEsol": 3.02, "LDA": 3.03, "HSE06": 4.58}, "lowest_sites_found": [{"what": "anion vacancy", "bonded_sites": ["Ti", "Ti", "Zr"], "nearest_dopant_A": 2.0, "nearest_vacancy_A": 4.8}, {"what": "anion vacancy", "bonded_sites": ["Zr", "Zr", "Zr"], "nearest_dopant_A": 3.6, "nearest_vacancy_A": 4.8}]}, "monoclinic (P2₁/c)": {"search": "PET-MAD relaxed 171 starts, of which 170 kept this phase, and r²SCAN+rVV10 refined 18.", "r²SCAN+rVV10": {"a_b_c_A": [5.281, 5.171, 5.256], "angles_deg": [90.0, 90.0, 98.9], "volume_per_cation_site_A3": 35.45, "by_element": {"Gd": {"coordination": 6.4, "bond_A": 2.289, "bader_charge_e": 2.2}, "Zr": {"coordination": 6.5, "bond_A": 2.139, "bader_charge_e": 2.67}, "Ti": {"coordination": 5.2, "bond_A": 1.954, "bader_charge_e": 2.32}, "O": {"coordination": 3.3, "bond_A": 2.133, "bader_charge_e": -1.34}}}, "r²SCAN": {"a_b_c_A": [5.332, 5.202, 5.253], "angles_deg": [90.0, 90.0, 99.3]}, "PBEsol": {"a_b_c_A": [5.292, 5.175, 5.238], "angles_deg": [90.0, 90.0, 99.5]}, "LDA": {"a_b_c_A": [5.23, 5.127, 5.203], "angles_deg": [90.0, 90.0, 99.3]}, "gap_eV": {"r²SCAN+rVV10": 3.41, "r²SCAN": 3.37, "PBEsol": 2.99, "LDA": 3.0, "HSE06": 4.62}, "last_filled_and_first_empty_levels'_shifts_from_the_polar_phase_eV": {"HSE06": [-0.03, 0.01]}, "lowest_sites_found": [{"what": "anion vacancy", "bonded_sites": ["Gd", "Ti", "Zr"], "nearest_dopant_A": 2.1, "nearest_vacancy_A": 2.6}, {"what": "anion vacancy", "bonded_sites": ["Gd", "Ti", "Zr"], "nearest_dopant_A": 2.1, "nearest_vacancy_A": 2.6}]}, "antipolar orthorhombic (Pbca)": {"search": "PET-MAD relaxed 171 starts, of which 169 kept this phase, and r²SCAN+rVV10 refined 16.", "r²SCAN+rVV10": {"a_b_c_A": [5.272, 5.077, 5.136], "volume_per_cation_site_A3": 34.37, "by_element": {"Gd": {"coordination": 6.6, "bond_A": 2.302, "bader_charge_e": 2.21}, "Zr": {"coordination": 6.6, "bond_A": 2.143, "bader_charge_e": 2.68}, "Ti": {"coordination": 5.3, "bond_A": 1.94, "bader_charge_e": 2.3}, "O": {"coordination": 3.3, "bond_A": 2.133, "bader_charge_e": -1.34}}}, "r²SCAN": {"a_b_c_A": [5.283, 5.091, 5.151]}, "PBEsol": {"a_b_c_A": [5.258, 5.067, 5.124]}, "LDA": {"a_b_c_A": [5.215, 5.03, 5.08]}, "gap_eV": {"r²SCAN+rVV10": 3.21, "r²SCAN": 3.21, "PBEsol": 2.83, "LDA": 2.83, "HSE06": 4.47}, "last_filled_and_first_empty_levels'_shifts_from_the_polar_phase_eV": {"HSE06": [-0.05, -0.16]}, "lowest_sites_found": [{"what": "anion vacancy", "bonded_sites": ["Ti", "Ti", "Zr"], "nearest_dopant_A": 2.0, "nearest_vacancy_A": 2.8}, {"what": "anion vacancy", "bonded_sites": ["Gd", "Ti", "Zr"], "nearest_dopant_A": 2.0, "nearest_vacancy_A": 2.8}]}, "tetragonal (P4₂/nmc)": {"search": "PET-MAD relaxed 171 starts, of which 171 kept this phase, and r²SCAN+rVV10 refined 18.", "r²SCAN+rVV10": {"a_b_c_A": [5.162, 5.137, 5.107], "volume_per_cation_site_A3": 33.86, "by_element": {"Gd": {"coordination": 7.8, "bond_A": 2.358, "bader_charge_e": 2.22}, "Zr": {"coordination": 6.8, "bond_A": 2.157, "bader_charge_e": 2.69}, "Ti": {"coordination": 4.7, "bond_A": 1.919, "bader_charge_e": 2.33}, "O": {"coordination": 3.4, "bond_A": 2.153, "bader_charge_e": -1.35}}, "rms_shift_from_the_pure_phase_A": 0.25, "share_of_Hf_and_Zr_with_eight_bonds_of_those_that_vacancies_allow": 0.72}, "r²SCAN": {"a_b_c_A": [5.186, 5.148, 5.12]}, "PBEsol": {"a_b_c_A": [5.126, 5.163, 5.104]}, "LDA": {"a_b_c_A": [5.088, 5.083, 5.053]}, "gap_eV": {"r²SCAN+rVV10": 3.74, "r²SCAN": 3.74, "PBEsol": 3.24, "LDA": 3.29, "HSE06": 5.0}, "last_filled_and_first_empty_levels'_shifts_from_the_polar_phase_eV": {"HSE06": [-0.1, 0.32]}, "lowest_sites_found": [{"what": "anion vacancy", "bonded_sites": ["Ti", "Zr", "Zr", "Zr"], "nearest_dopant_A": 2.4, "nearest_vacancy_A": 5.3}, {"what": "anion vacancy", "bonded_sites": ["Zr", "Zr", "Zr", "Zr"], "nearest_dopant_A": 4.0, "nearest_vacancy_A": 5.3}]}, "non-polar orthorhombic (Pbcn)": {"search": "PET-MAD relaxed 387 starts, of which 0 kept this phase, and r²SCAN+rVV10 refined 2.", "not_found": "In r²SCAN+rVV10 it relaxed to a structure nearer to the tetragonal phase. It ended 0.23 Å rms from the pure tetragonal phase, with 1 atom over 0.7 Å from its sites, and 12% of the way to the antipolar phase. That end lies at +7.8 meV per formula unit from the polar phase."}}, "r²SCAN+rVV10_structure_of_the_polar_phase": {"cell_A": [[10.479, 0.0, 0.0], [0.0, 10.235, 0.0], [0.0, 0.0, 10.241]], "fractional_positions": {"Gd": "0.0036 0.0013 0.0004; 0.5031 0.4969 0.5041; 0.4931 0.7457 0.7511; 0.7435 0.4973 0.2521", "Zr": "0.0165 0.0067 0.5009; 0.9875 0.2333 0.2477; 0.0074 0.2450 0.7370; 0.0250 0.5141 0.0121; 0.0147 0.5147 0.4866; 0.9803 0.7515 0.2521; 0.9842 0.7394 0.7478; 0.2376 0.0082 0.2518; 0.2368 0.0058 0.7508; 0.2422 0.2481 0.9910; 0.2645 0.2477 0.4883; 0.2344 0.5139 0.7382; 0.2692 0.7402 0.9993; 0.2671 0.7488 0.5004; 0.5116 0.0091 0.0068; 0.5125 0.0083 0.5022; 0.4816 0.2412 0.7542; 0.5153 0.5052 0.9974; 0.4875 0.7356 0.2497; 0.7325 0.0038 0.2560; 0.7357 0.0126 0.7512; 0.7521 0.2367 0.0076; 0.7691 0.2427 0.5066; 0.7393 0.5065 0.7476; 0.7643 0.7338 0.9976; 0.7610 0.7409 0.5011", "Ti": "0.2318 0.5346 0.2555; 0.4949 0.2304 0.2548", "O": "0.1351 0.1461 0.1278; 0.1168 0.1487 0.3773; 0.1403 0.1407 0.6227; 0.1185 0.1385 0.8700; 0.1776 0.4046 0.1237; 0.1755 0.4131 0.3853; 0.0886 0.3930 0.6284; 0.1151 0.3789 0.8777; 0.1301 0.6470 0.1314; 0.1188 0.6484 0.3700; 0.1290 0.6428 0.6213; 0.1241 0.6364 0.8757; 0.0676 0.9151 0.1952; 0.1834 0.9141 0.4294; 0.0661 0.9064 0.6771; 0.1856 0.8966 0.9203; 0.3831 0.1425 0.1326; 0.3658 0.1002 0.3795; 0.3852 0.1191 0.6246; 0.3628 0.1030 0.8813; 0.4116 0.3380 0.3728; 0.3340 0.3581 0.6465; 0.4023 0.3487 0.9227; 0.3793 0.5923 0.1319; 0.3557 0.6148 0.3684; 0.3672 0.6139 0.6264; 0.3651 0.5987 0.8800; 0.3166 0.8436 0.1793; 0.4371 0.8388 0.4309; 0.3189 0.8556 0.6660; 0.4358 0.8382 0.9487; 0.6336 0.1327 0.1286; 0.6103 0.1444 0.3726; 0.6392 0.1550 0.6274; 0.6094 0.1437 0.8802; 0.5654 0.3734 0.1635; 0.6787 0.3928 0.4352; 0.5745 0.4040 0.7017; 0.6858 0.4029 0.9334; 0.6241 0.6384 0.1215; 0.6192 0.6492 0.3730; 0.6428 0.6367 0.6246; 0.6298 0.6335 0.8798; 0.5632 0.9102 0.1862; 0.6845 0.9155 0.4347; 0.5722 0.9312 0.6791; 0.6848 0.9129 0.9306; 0.8699 0.1153 0.1390; 0.8704 0.1150 0.3792; 0.8913 0.1053 0.6299; 0.8646 0.1471 0.8750; 0.9016 0.3602 0.1003; 0.9206 0.3632 0.3841; 0.8405 0.3478 0.6724; 0.8903 0.6190 0.1232; 0.8708 0.6196 0.3784; 0.8875 0.6074 0.6234; 0.8782 0.5799 0.8771; 0.8161 0.8468 0.1713; 0.9288 0.8485 0.4279; 0.8149 0.8416 0.6816; 0.9254 0.8208 0.9201"}}, "notes_on_the_results": {"doubts": ["The cell that is listed as the polar phase is strongly distorted, and lies 27% of the way to the antipolar phase. The other energies count from it.", "Of the Hf and Zr that could have eight bonds in the tetragonal cell, fewer keep them in PBEsol (36%) than in r²SCAN+rVV10 (72%). So that cell has distorted there, and part of the difference between the functionals is one of structure."]}, "run_times": ["one phase's search with PET-MAD, and its r²SCAN+rVV10 relaxations in our DFT code, 20 runs (94 atoms): 675 to 4,535 s each on 8 vCPUs (AMD EPYC, Intel Xeon).", "tighter r²SCAN+rVV10 relaxations of the phases in our DFT code, 10 runs (94 atoms): 64 to 188 s each on 8 vCPUs (AMD EPYC, Intel Xeon).", "r²SCAN+rVV10 single points in our DFT code, with a search for lower electronic states and Bader charges (94 atoms): 2,560 s on 8 vCPUs (Intel Xeon).", "the phases, bands and saddle relaxed again in r²SCAN, in our DFT code, with steps from PET-MAD (94 atoms): 863 s on 8 vCPUs (Intel Xeon).", "tighter r²SCAN relaxations of the phases in our DFT code (94 atoms): 432 s on 8 vCPUs (Intel Xeon).", "r²SCAN single points in our DFT code, with a search for lower electronic states (94 atoms): 655 s on 8 vCPUs (Intel Xeon).", "the phases, bands and saddle relaxed again in PBEsol, in our DFT code, with steps from PET-MAD (94 atoms): 563 s on 8 vCPUs (AMD EPYC).", "tighter PBEsol relaxations of the phases in our DFT code (94 atoms): 194 s on 8 vCPUs (Intel Xeon).", "PBEsol single points in our DFT code, with a search for lower electronic states (94 atoms): 286 s on 8 vCPUs (Intel Xeon).", "the phases, bands and saddle relaxed again in LDA, in our DFT code, with steps from PET-MAD (94 atoms): 544 s on 8 vCPUs (Intel Xeon).", "tighter LDA relaxations of the phases in our DFT code (94 atoms): 185 s on 8 vCPUs (Intel Xeon).", "LDA single points in our DFT code, with a search for lower electronic states (94 atoms): 239 s on 8 vCPUs (AMD EPYC).", "HSE06 single points in our DFT code, with a search for lower electronic states (94 atoms): 1,646 s on 16 vCPUs (AMD EPYC)."]}